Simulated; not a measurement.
{"formula": "C16H14Cl2Mo2N6O5", "space_group": "P-1", "property": "relaxed structure and formation energy", "method": {"name": "r²SCAN+rVV10", "program": "dft", "known_error": "On molecular and organic crystals with hydrogen in our tests, none with a Hubbard U, it put 14 formation energies 0.1 eV per atom below their measured enthalpies, and made volumes 5% too small, on average. Its competing phases and elements may have used any of our builds. Put on one zero, their energies agreed within 0.13 meV per atom in nine of ten, but about one magnetic run in fifty ended in another state."}, "notes": ["The hull is built from a list of measured and predicted phases of these elements, in the same method. Most of those were relaxed by a learned potential and then loosely by DFT, which in a few left the potential's cell as it was.", "In our tests the cohesive energies of 22 transition metals missed by 0.4 eV per atom on average, and a compound carries its elements' errors in proportion.", "The formation energy leaves out zero-point energy, which matters with so much hydrogen, and in our tests those of compounds rich in N–H bonds lay 0.06 to 0.19 eV per atom below their measured enthalpies.", "The cohesive energy is relative to free atoms, and not to free molecules.", "An organic compound can lie far above the hull and still keep, since its bonds change only over high barriers.", "The groups are judged by their atoms' distances, and leave out bonds to metals.", "A label such as C1 counts that element's sites, in the structure's order.", "Our list of phases has no other structure of this formula, so none was compared.", "In a crystal of molecules, the gap in r²SCAN+rVV10 was typically 35 to 45% narrower than by G₀W₀ in our tests."], "structure": {"cell": {"a": 7.573, "b": 7.721, "c": 9.938, "alpha": 69.36, "beta": 83.63, "gamma": 73.86}, "sites": [["Mo", "2i", 0.1041, 0.0454, 0.1428], ["C", "2i", 0.0409, 0.6225, 0.2855], ["C", "2i", 0.0482, 0.5229, 0.6533], ["C", "2i", 0.2131, 0.1514, 0.6737], ["C", "2i", 0.226, 0.4771, 0.6013], ["C", "2i", 0.2278, 0.5901, 0.2293], ["C", "2i", 0.3099, 0.2888, 0.6109], ["C", "2i", 0.3636, 0.4236, 0.23], ["C", "2i", 0.4865, 0.5112, 0.8388], ["O", "1a", 0, 0, 0], ["O", "2i", 0.0702, 0.7708, 0.8367], ["O", "2i", 0.2791, 0.1401, 0.0483], ["N", "2i", 0.0415, 0.1944, 0.7245], ["N", "2i", 0.2924, 0.745, 0.1645], ["N", "2i", 0.4649, 0.6809, 0.1238], ["H", "2i", 0.0214, 0.3313, 0.3537], ["H", "2i", 0.2721, 0.0024, 0.6839], ["H", "2i", 0.2969, 0.5889, 0.5522], ["H", "2i", 0.3533, 0.2776, 0.2735], ["H", "2i", 0.3499, 0.586, 0.8623], ["H", "2i", 0.4489, 0.2463, 0.5723], ["H", "2i", 0.4569, 0.2274, 0.9341], ["Cl", "2i", 0.2201, 0.969, 0.3796]], "relaxed_in": "r²SCAN+rVV10", "before_relaxation": {"source": "a measured one from the Crystallography Open Database", "space_group": "P-1", "cell": {"a": 7.574, "b": 7.822, "c": 10.128, "alpha": 69.03, "beta": 83.84, "gamma": 73.94}, "sites": [["Mo", "2i", 0.1042, 0.0386, 0.1429], ["C", "2i", 0.04, 0.6211, 0.2847], ["C", "2i", 0.0484, 0.5213, 0.6538], ["C", "2i", 0.2114, 0.161, 0.6724], ["C", "2i", 0.2194, 0.4763, 0.6026], ["C", "2i", 0.2266, 0.5887, 0.2282], ["C", "2i", 0.2997, 0.2974, 0.612], ["C", "2i", 0.3643, 0.4233, 0.2293], ["C", "2i", 0.484, 0.5087, 0.8401], ["O", "1a", 0, 0, 0], ["O", "2i", 0.0686, 0.784, 0.8328], ["O", "2i", 0.274, 0.1389, 0.0518], ["N", "2i", 0.0411, 0.1974, 0.7255], ["N", "2i", 0.2893, 0.7427, 0.164], ["N", "2i", 0.4639, 0.6809, 0.1232], ["H", "2i", 0.0102, 0.352, 0.3521], ["H", "2i", 0.2715, 0.0349, 0.6777], ["H", "2i", 0.2832, 0.5718, 0.5597], ["H", "2i", 0.3564, 0.2956, 0.268], ["H", "2i", 0.3675, 0.5828, 0.8576], ["H", "2i", 0.4206, 0.2665, 0.5756], ["H", "2i", 0.4649, 0.2441, 0.922], ["Cl", "2i", 0.2274, 0.9605, 0.3735]]}}, "values": {"formation_energy_eV_per_atom": -0.371, "energy_above_hull_meV_per_atom": 232, "cohesive_energy_eV_per_atom": 5.12, "band_gap_eV": 2.25, "gap_is_direct": false, "least_direct_gap_eV": 2.29, "density_g_per_cm3": 2.01, "volume_Å3_per_atom": 11.61, "magnetic_order": "none", "covalent_groups_of_non_metals_per_formula_unit": {"C8H7N3": 2}, "dimensions_of_bonding": 0, "is_polar": false, "nearest_neighbours_Å": {"N–H": 1.03, "C–H": 1.08, "N–N": 1.33, "C–N": 1.34, "Mo–O": 1.7, "Mo–Cl": 2.42}, "neighbours": {"Mo": "3 O (1 at 1.70, 1 at 1.72 and 1 at 1.87 Å), 2 N at 2.31 and 2.34 Å and 1 Cl at 2.42 Å [MoO₃N₂Cl octahedron, uneven bonds, angles 69 to 108°]", "C1 and C5": "1 N at 1.34 to 1.35 Å and 2 C at 1.39 to 1.45 Å", "C2, C4, C6 and C7": "1 H at 1.08 Å and 2 C at 1.38 to 1.40 Å (C–C–C 105 to 119°)", "C3 and C8": "1 H at 1.08 Å, 1 N at 1.34 to 1.35 Å and 1 C at 1.38 Å (N–C–C 107 to 122°)", "O1": "2 Mo at 1.87 Å (180° apart)", "O2 and O3": "1 Mo at 1.70 to 1.72 Å", "N1": "2 C at 1.34 and 1.35 Å (119° apart) and 1 Mo at 2.34 Å", "N2": "1 N at 1.33 Å, 1 C at 1.34 Å (N–N–C 106°) and 1 Mo at 2.31 Å", "N3": "1 H at 1.03 Å, 1 N at 1.33 Å and 1 C at 1.35 Å (N–N–C 112°)", "H1, H2, H3, H4, H5 and H6": "1 C at 1.08 Å", "H7": "1 N at 1.03 Å, facing 1 O at 1.78 Å (N–H···O 160°)", "Cl": "1 Mo at 2.42 Å"}, "shortest_distances_of_other_pairs_Å": {"Mo–Mo": 3.75}, "lowest_mixture_of_other_formulas": [{"formula": "C", "share_of_atoms": 0.311}, {"formula": "NH4Cl", "space_group": "P-43m", "share_of_atoms": 0.267, "formation_energy_eV_per_atom": -0.706, "structure_is_from": "the Materials Project"}, {"formula": "C3H6N6", "space_group": "P2_1/c", "share_of_atoms": 0.167, "formation_energy_eV_per_atom": -0.23}, {"formula": "MoO2", "space_group": "P2_1/c", "share_of_atoms": 0.133, "formation_energy_eV_per_atom": -2.156, "structure_is_from": "the Materials Project"}, {"formula": "NH4CH2O2N", "space_group": "Ibam", "share_of_atoms": 0.122, "formation_energy_eV_per_atom": -0.731, "structure_is_from": "the Materials Project"}], "energy_above_that_mixture_meV_per_atom": 232}, "measured": ["Measured at 180 K: a = 7.574 Å, b = 7.822 Å, c = 10.128 Å, α = 69.03°, β = 83.84° and γ = 73.94° (Inorganic Chemistry, 2011; COD 4324203). The relaxed volume is 3.0% smaller. In the measured cell, the relaxed fractional coordinates put every atom but H within 0.11 Å of its measured place, and every H within 0.24 Å. A measured place of H is often rough, above all where it was found with X-rays, which hardly see H and put it too near the atom that it is bonded to.", "Measured: volume 11.96 Å³/atom (180 K, diffraction)."], "notes_on_the_results": {"notes": ["DFT reaches this structure both by itself and after a learned potential has taken the relaxation's first steps. No distortion of lower symmetry was looked for, except any that an order of spins or orbitals brings, so the crystal may be unstable against one.", "Through its 3 O, 2 N and 1 Cl, Mo shares a corner with 1 Mo (Mo–O–Mo 180°). That count leaves out C.", "The strongest bonds, judged by their lengths, form separate Mo₂C₁₆O₅N₆H₁₄Cl₂ groups, and the shortest contact between those is O–H at 1.78 Å. Between atoms other than H it is O–N at 2.77 Å.", "The formation energy is relative to bcc Mo, graphite, O₂ molecules, N₂ molecules, H₂ molecules and Cl₂ molecules.", "No moments survive from a start with parallel spins.", "The band gap is indirect, from the zone-boundary point k = (0.5, 0, 0) to the zone-boundary point k = (0.5, 0, 0.5). The least direct gap lies at the zone-boundary point k = (0.5, 0, 0.5). Here k is in the reciprocal axes of the conventional cell."]}, "run_times": {"relaxation_and_ground_state": ["The learned potential PET-MAD, first guess at the structure, which DFT may not use (45 atoms): 39 s on 4 vCPUs (AMD EPYC).", "r²SCAN+rVV10 single point, 2 runs (45 atoms, 18 k-points, spin-polarised): 9 to 13 s each on 16 vCPUs (AMD EPYC).", "r²SCAN+rVV10 relaxation, 5 runs (45 atoms): from 9 s (18 k-points, 2 steps) to 31 s (90 k-points, 2 steps) on 16 vCPUs (AMD EPYC), summing to 94 s.", "r²SCAN+rVV10 single point with band energies, 3 runs (45 atoms, 18 k-points): from 10 s (bands at 15 k-points) to 26 s (bands at 107 k-points) on 16 vCPUs (AMD EPYC), summing to 54 s.", "Together these used 48 vCPU-minutes."]}}